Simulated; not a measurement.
{"formula": "Sr5Ge2Sb2", "space_group": "Cmce", "property": "orbital make-up of the electronic states", "method": {"name": "r²SCAN+rVV10, with Löwdin's projections of the states", "program": "our DFT code", "known_error": "In our tests on 61 crystals, our DFT code and VASP agreed within 0.05 eV on a centre and 1 point on a share nine times in ten, but another choice of orbitals often changes a share by 10 to 60% of itself, and typically moves a centre by 0.1 eV, or by 0.3 for an early metal's d and 0.7 for a metal's p."}, "notes": ["Our DFT code projects the states on free atoms' orbitals, made orthogonal by Löwdin's method, and our own script averages over energy, so counts and shares are approximate.", "A shell's centre is the mean energy of the middle 80% of its filled states, over all its element's atoms, and its marks are the means around their 10% and 90% points. Its count includes its share of the bonds, so a formally empty shell has one too.", "Energies are from the valence-band top, and states are counted down to −17 eV. A shell may have gaps between its marks, so its centre is a mean and needn't be a level. Weight in a distant band can pull a mark far out, and the centre too.", "The shares of the highest filled and the lowest empty state are means over any states that are degenerate with them. Those within 0.3 eV can differ, since a flatter band nearby can outweigh that state.", "The rest of the states lies in shells that aren't named, such as most elements' outer s, or in no orbital, as between the atoms. Most metals' empty p shells aren't projected on, so their neighbours' counts and shares take in part of that weight.", "The empty d shell of Sr is projected on for the shares, and not for the counts.", "The d shell of Sr is wide enough to take in part of the neighbours' states, so its weight in the filled states can be too high.", "These states are calculated without spin–orbit coupling, which would split Sb 5p.", "The remaining notes are on the crystal's structure and ground state.", "r²SCAN+rVV10 can choose the wrong magnetic order, or give one to a crystal that really has none."], "caution": "The crystal's structure or ground state is in some doubt; see the notes after the results.", "structure": {"cell": {"a": 16.777, "b": 8.518, "c": 8.523}, "sites": [["Sr", "4a", 0, 0, 0], ["Sr", "16g", 0.142, 0.1713, 0.331], ["Ge", "8f", 0, 0.1018, 0.6019], ["Sb", "8d", 0.1981, 0, 0]], "relaxed_in": "r²SCAN+rVV10", "starting_structure": "a calculated one from the Alexandria database"}, "values": {"filled_shells": {"Ge 4s": {"electrons_per_atom": 1.6, "centre_eV": -7.82, "lower_mark_eV": -9.5, "upper_mark_eV": -5.3}, "Ge 4p": {"electrons_per_atom": 3.6, "centre_eV": -1.64, "lower_mark_eV": -3.8, "upper_mark_eV": -0.4}, "Sb 5s": {"electrons_per_atom": 1.8, "centre_eV": -8.21, "lower_mark_eV": -8.4, "upper_mark_eV": -7.6}, "Sb 5p": {"electrons_per_atom": 4.9, "centre_eV": -1.3, "lower_mark_eV": -2.4, "upper_mark_eV": -0.5}}, "shares_within_0.3_eV_of_the_valence_band_top_percent": {"Sb 5p": 36, "Ge 4p": 31, "Sr 4d": 29, "the rest": 3}, "shares_within_0.3_eV_of_the_conduction_band_bottom_percent": {"Ge 4p": 48, "Sr 4d": 39, "Sb 5p": 8, "the rest": 5}, "shares_of_the_highest_filled_state_percent": {"Sb 5p": 45, "Sr 4d": 26, "Ge 4p": 25, "the rest": 4}, "shares_of_the_lowest_empty_state_percent": {"Ge 4p": 43, "Sr 4d": 34, "Sb 5p": 15, "the rest": 7}}, "ground_state": {"method": "r²SCAN+rVV10", "program": "our DFT code", "energy_above_hull_meV_per_atom": 66, "magnetic_order": "antiferromagnetic"}, "notes_on_the_results": {"notes": ["The remaining notes are on the crystal's structure and ground state.", "The ground state's band edges weren't searched for again with spin–orbit coupling, so its gap with that may be too wide.", "In r²SCAN+rVV10, a gap as narrow as this crystal's is often half the real one, or less."]}, "run_times": {"this_property": ["Our DFT code, r²SCAN+rVV10 single point with density of states, 2 runs (36 atoms, 36 k-points, 175-point k-mesh for the density of states, spin-polarised): 14 to 16 min each on 16 vCPUs (Intel Xeon).", "Of these, the runs added for the analysis of the shells (methods run: r²SCAN+rVV10) used 3.8 vCPU-hours.", "Of these, the runs added for the analysis of the band edges (methods run: r²SCAN+rVV10) used 4.4 vCPU-hours.", "A calculation may also rest on runs that weren't added for it."]}}